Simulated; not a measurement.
{"material": "amorphous As₃₉Se₄₈Te₁₃", "nominal_atomic_percent": {"As": 39.0, "Se": 48.0, "Te": 13.0}, "how_its_cells_were_made": "A learned potential (a NEP) cooled 6 melts of about 100 atoms (starting temperature 1200 K) at 0.7 K/ps, under 0.3 GPa, and another, PET-MAD, annealed them. VASP, in r²SCAN+rVV10 without spin, then relaxed each glass's atoms and volume at 0 K. The melts were cooled under a load, which was chosen to bring six trial glasses near their measured densities. So fast a quench leaves more disorder than a real glass has, and the composition may really crystallise or unmix.", "cell": "Number 3 of 6. One cell's values scatter about the glass's.", "atoms_in_the_cell": {"As": 38, "Se": 47, "Te": 13}, "structure": {"method": "A learned potential's quench, last relaxed in r²SCAN+rVV10 by our DFT code.", "cubic_cell_side_angstrom": 14.295, "positions_angstrom": {"As": [[8.36, 4.45, 6.99], [9.04, 11.18, 1.61], [13.43, 2.58, 8.32], [5.22, 0.54, 7.43], [9.77, 5.64, 12.82], [1.55, 13.78, 0.75], [1.64, 4.97, 0.04], [3.87, 11.85, 6.57], [1.45, 1.09, 11.69], [0.43, 6.38, 8.67], [9.44, 3.16, 2.11], [9.34, 10.06, 4.93], [7.34, 7.25, 9.01], [7.48, 13.25, 10.84], [6.59, 4.35, 11.36], [12.24, 1.95, 11.49], [0.58, 8.06, 1.97], [8.49, 1.02, 6.28], [8.46, 1.92, 13.02], [5.39, 11.14, 12.61], [1.46, 3.44, 5.77], [7.36, 4.25, 4.69], [4.0, 8.77, 0.27], [10.41, 0.09, 1.57], [12.59, 10.51, 6.69], [12.39, 5.33, 1.32], [5.88, 7.35, 3.7], [2.42, 13.2, 8.35], [10.01, 7.52, 11.25], [14.11, 6.99, 5.12], [11.57, 5.53, 7.41], [2.44, 11.58, 1.56], [12.26, 13.08, 0.56], [9.6, 12.34, 7.85], [5.06, 6.47, 14.29], [12.83, 8.97, 11.9], [13.6, 12.26, 11.69], [1.72, 9.79, 8.44]], "Se": [[4.14, 8.65, 3.18], [13.98, 1.69, 13.19], [3.69, 14.22, 3.87], [11.43, 12.99, 12.58], [11.85, 12.81, 7.11], [10.07, 2.79, 6.46], [7.39, 9.36, 7.86], [2.41, 13.45, 12.79], [11.42, 11.0, 1.39], [12.66, 7.57, 8.1], [6.09, 12.59, 7.16], [2.22, 11.51, 10.04], [11.7, 9.86, 4.58], [7.4, 10.87, 11.27], [1.71, 6.76, 6.64], [7.62, 7.75, 11.37], [13.03, 0.58, 9.66], [6.76, 6.46, 1.65], [0.6, 1.26, 5.19], [4.13, 0.12, 9.55], [7.52, 3.08, 0.62], [3.66, 5.01, 1.31], [9.61, 6.45, 6.35], [1.29, 7.35, 14.05], [1.21, 6.15, 3.33], [10.62, 9.24, 12.83], [12.89, 4.93, 5.46], [10.15, 5.48, 2.09], [12.74, 10.62, 10.08], [3.97, 9.63, 7.5], [5.45, 4.29, 9.23], [12.11, 5.19, 13.15], [1.56, 2.87, 8.13], [6.99, 1.88, 4.57], [8.83, 9.07, 2.78], [6.07, 10.08, 0.41], [1.49, 8.01, 10.09], [7.23, 1.54, 8.3], [14.18, 10.47, 13.25], [3.21, 2.42, 12.66], [13.05, 3.93, 10.3], [3.8, 2.91, 5.23], [4.1, 9.19, 12.05], [6.34, 2.03, 11.91], [11.12, 2.21, 0.64], [12.51, 7.7, 1.77], [9.75, 13.48, 9.96]], "Te": [[8.73, 12.49, 3.94], [9.21, 4.22, 10.66], [4.97, 5.22, 5.44], [9.87, 9.8, 8.57], [4.76, 12.28, 2.62], [3.17, 1.3, 1.79], [0.44, 12.23, 3.19], [8.0, 13.62, 13.4], [2.62, 4.76, 11.91], [4.78, 6.77, 9.29], [0.73, 10.83, 5.61], [11.5, 0.17, 3.97], [13.57, 1.88, 3.07]]}}, "density": {"method": "The volume that VASP's r²SCAN+rVV10 gave after the learned potential's quench.", "known_error": "It was about 4% under the measured density in 32 chalcogenide glasses and films.", "g_per_cm3": 4.67}, "thermal_conductivity": {"method": "Calculated by the harmonic theory of Allen and Feldman, in r²SCAN+rVV10 without spin, by our plane-wave PAW DFT code. That relaxed the cell's atoms again at its volume, to 0.003 eV/Å, and found its force constants by perturbation theory, at 300 eV and Γ. They were interpolated to 4×4×4 wavevectors, with the long-ranged forces of the Born charges. A mode's diffusivity sums its couplings to the others by the heat flux, and we gave that sum's delta function a Gaussian's standard deviation of 0.36 meV, which is four spacings of the lower half of the modes. The modes have Bose–Einstein statistics, and the structure is frozen at every temperature. Anharmonicity, the long free paths of sound waves, any electrons' heat and a film's interfaces are left out.", "known_error": "It usually reads low, and it failed its check on changes. For about 35 chalcogenide glasses and films at room temperature, it gave a median of about 0.75 of the measured value, and 0.6 to 1.15 for eight in ten. Most bulk selenides read about 0.7, as did Ge₂Sb₂Te₅, the best-measured film, while one laboratory's films and two Te-rich glasses mostly read high. It followed the changes among bulk Ge–Ga–Se glasses, but among like tellurides it did worse than assuming none. Other temperatures are unchecked, and many such glasses soften or crystallise below 600 K.", "at_300_k_w_per_m_k": 0.141, "along_x_y_and_z_at_300_k_w_per_m_k": [0.137, 0.153, 0.134], "by_temperature_w_per_m_k": {"100 K": 0.129, "150 K": 0.136, "200 K": 0.139, "250 K": 0.141, "300 K": 0.141, "400 K": 0.142, "500 K": 0.143, "600 K": 0.143}}, "dielectric_response": {"method": "Perturbation theory in r²SCAN+rVV10 by our DFT code, on one shifted k-point, with the ions' part from the harmonic modes at Γ. One soft mode can dominate that part in a cell.", "known_error": "These weren't checked against measurements, and defect levels in a quenched cell's gap can inflate them. In 99 chalcogenide cells the electronic constant was a median 6% above that of a method in VASP, and the static one 9%. In this cell, the program warned that the k-points may be too few for this response.", "electronic_dielectric_constant": 9.66, "static_dielectric_constant": 14.1, "mean_born_charges_e": {"As": 1.56, "Se": -1.17, "Te": -0.34}}, "run_times": ["r²SCAN+rVV10 relaxation, perturbation theory with a field and Allen–Feldman sums in our DFT code (98 atoms): 1,296 s on 16 vCPUs (AMD EPYC)."]}